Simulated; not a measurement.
{"material": "NiTe", "space_group": "R-3m (166)", "method": "Plane-wave PAW DFT in our DFT code, on a perfect, fully ordered crystal, which may really be disordered, or stable only at another pressure or temperature. The main method, r²SCAN, relaxed it at 0 K within its space group, and searched its primitive cell for a lower electronic or magnetic state. Its Fermi surface is in r²SCAN, PBEsol, LAK (the meta-GGA of Lebeda, Aschebrock and Kümmel), HSE06 and r²SCAN with spin–orbit coupling, all from that structure and any moments, with no further search. Spin–orbit coupling is left out unless it's named. The interpolated bands were cut into sheets at a row of energies, for a thermal mean at 295 K, and Chambers's formula was summed over the electrons' semiclassical orbits on them, without magnetic breakdown. Except in any section on phonons, the scattering isn't calculated. Every state is assumed to have either the same mean free path λ or the same relaxation time, whose size then cancels from the weak-field Hall coefficient.", "definitions": "The Hall tensor R is that of E = (R B) × J, and is negative for electrons. Its mean is a third of its trace. The Hall density is 1/|eR|, from that mean, and counts the carriers only for a single round pocket. ρλ is the resistivity times an equal path, and its mean is that of the mean conductivity. The Hall mobility is the size of the mean R over the mean resistivity, so in an anisotropic metal it mixes directions. It's left out where the anisotropy is extreme, or puts it above the mobility for every choice of axes. The ballistic conductance is per area of the named plane. x lies along a, y in the plane of a and b, and z at right angles to both.", "tests": "Our tests, as shares of a Hall tensor's largest component (or of 0.5e-10 m³/C, if that is more), for assumed scattering: in the main method, finer meshes and sheets moved about 4,000 metals' tensors at 0 K by a median 0.3%, about one in 100 by over 10%, and the worst by 56%. Our own sum over the triangles stands in for the orbits where the usual sheets failed, where ρλ differs over tenfold between directions, or where the tensors at 0 and 295 K lie very far apart. In PBEsol, VASP with BoltzTraP2 repeated 131 cells of up to 8 atoms within a median 2.5% for equal paths and 5% for equal times, though a tenth were over about 20% off, and the worst 73%. The finer settings moved the mean transverse magnetoresistance at 100 T nm by a median 0.3% of itself and up to 20%, where it's over 0.001%. HSE06's k-mesh is twice as coarse as the others', and neither it nor the phonons' meshes were tested.", "lab_check": "Our Hall coefficients missed their lab check, which was fixed beforehand for equal paths. In 15 nonmagnetic compounds at room temperature, two of them silicides and none an aluminide, the main method's differed from the measured ones by a median 59%, with one sign wrong, and 5 of 14 elements' signs were wrong too. For equal times the compounds' differed by 57%, with no sign wrong. With the phonons' own scattering they differed by 39%, with no sign wrong, in the 14 that gave a value. Most of the measurements are of films or were read off figures, and three doubtful ones were left out. Other studies of three of our worst misses, which we looked for only afterwards, differ from those used by up to tenfold and lie nearer to ours, so these figures may overstate our errors up to twofold.", "series": ["The Ni–Te system: Hall coefficients"], "doubts": ["Dispersion may matter to its structure, and was left out, so any weakly bound layers or chains may lie too far apart.", "Some of these results are doubtful; see the notes after them."], "with_the_phonons'_scattering": {"method": "The linearised Boltzmann equation was solved at 295 K, at each functional's own 0 K lattice and without spin–orbit coupling, with harmonic phonons and their couplings from density-functional perturbation theory. It leaves out thermal expansion, anharmonicity, defects and all other scattering. The mean free path is ρλ over the resistivity, averaged over three axes.", "by_method": {"r²SCAN": {"Hall_coefficient_1e-10_m3_C": {"field along a": 1.65, "field along c": 3.68, "mean": 2.33}, "resistivity_uohm_cm": {"along a": 18.9, "along c": 48.1, "mean": 23.7}, "mean_free_path_nm": 4.69, "Hall_mobility_cm2_V_s": 9.8, "cell_lengths_A": [3.849, 3.849, 20.293]}, "PBEsol": {"Hall_coefficient_1e-10_m3_C": {"field along a": 1.57, "field along c": 3.22, "mean": 2.12}, "resistivity_uohm_cm": {"along a": 15.1, "along c": 28.7, "mean": 17.9}, "mean_free_path_nm": 5.94, "Hall_mobility_cm2_V_s": 12.0, "cell_lengths_A": [3.79, 3.79, 19.644]}, "RPBE": {"Hall_coefficient_1e-10_m3_C": {"field along a": 2.28, "field along c": 4.36, "mean": 2.97}, "resistivity_uohm_cm": {"along a": 25.4, "along c": 95.9, "mean": 33.7}, "mean_free_path_nm": 3.59, "Hall_mobility_cm2_V_s": 8.8, "cell_lengths_A": [3.931, 3.931, 21.478]}}, "the_resistivity's_lab_check": "This method missed its lab check. At room temperature the main method differed from the measured phonon-limited resistivities of 10 compounds by a factor of 1.6 on average (7 too low). Studies of one compound can differ by 70%. It differed from 16 less certain values, most of which include defects' resistance, by a factor of 1.9 on average (15 too low)."}, "Hall_coefficient_at_295_K_for_assumed_scattering_1e-10_m3_C": {"r²SCAN": {"equal_mean_free_paths": {"field along a": 1.56, "field along c": 2.35, "mean": 1.82}, "equal_relaxation_times": {"field along a": 1.44, "field along c": 2.92, "mean": 1.93}}, "PBEsol": {"equal_mean_free_paths": {"field along a": 1.34, "field along c": 2.34, "mean": 1.67}, "equal_relaxation_times": {"field along a": 1.32, "field along c": 2.95, "mean": 1.86}}, "LAK": {"equal_mean_free_paths": {"field along a": 1.83, "field along c": 2.4, "mean": 2.02}, "equal_relaxation_times": {"field along a": 1.49, "field along c": 2.85, "mean": 1.95}}, "HSE06": {"equal_mean_free_paths": {"field along a": 1.56, "field along c": 2.45, "mean": 1.85}, "equal_relaxation_times": {"field along a": 1.25, "field along c": 2.72, "mean": 1.74}}, "r²SCAN with spin–orbit coupling": {"equal_mean_free_paths": {"field along a": 1.63, "field along c": 2.36, "mean": 1.87}, "equal_relaxation_times": {"field along a": 1.6, "field along c": 2.92, "mean": 2.04}}}, "its_mean_for_equal_paths": {"sign": "All 5 methods with a value have it positive, though they share that assumption.", "range_across_methods_1e-10_m3_C": 0.35, "as_percent_of_their_mean_size": 19.0}, "from_that_mean": {"r²SCAN": {"sign": "as of holes", "Hall_density_1e22_per_cm3": 3.42, "Hall_density_per_atom": 0.743, "Hall_mobility_for_each_nm_of_path_cm2_V_s": 1.57}, "PBEsol": {"sign": "as of holes", "Hall_density_1e22_per_cm3": 3.73, "Hall_density_per_atom": 0.809, "Hall_mobility_for_each_nm_of_path_cm2_V_s": 1.46}, "LAK": {"sign": "as of holes", "Hall_density_1e22_per_cm3": 3.1, "Hall_density_per_atom": 0.672, "Hall_mobility_for_each_nm_of_path_cm2_V_s": 1.72}, "HSE06": {"sign": "as of holes", "Hall_density_1e22_per_cm3": 3.37, "Hall_density_per_atom": 0.73, "Hall_mobility_for_each_nm_of_path_cm2_V_s": 1.61}, "r²SCAN with spin–orbit coupling": {"sign": "as of holes", "Hall_density_1e22_per_cm3": 3.34, "Hall_density_per_atom": 0.724, "Hall_mobility_for_each_nm_of_path_cm2_V_s": 1.59}}, "by_band_in_r²SCAN_for_equal_paths": {"about": "The bands near the Fermi level, upwards in energy, but for those with next to no part. Two that a screw axis sticks together on a face of the zone count as one.", "bands": [{"percent_of_the_conductivity": 10.2, "part_of_the_mean_Hall_coefficient_1e-10_m3_C": 0.591}, {"percent_of_the_conductivity": 18.9, "part_of_the_mean_Hall_coefficient_1e-10_m3_C": 0.321}, {"percent_of_the_conductivity": 25.1, "part_of_the_mean_Hall_coefficient_1e-10_m3_C": 0.424}, {"percent_of_the_conductivity": 45.8, "part_of_the_mean_Hall_coefficient_1e-10_m3_C": 0.487}]}, "magnetoresistance": {"about": "The rise of the resistivity in a field, in % and to no finer than 0.001, for equal paths. It depends only on the field times the path. A mean is over fields and currents along x, y and z. These values have no lab check.", "transverse_mean": {"r²SCAN": {"100 T nm": 0.57, "1000 T nm": 20.0}, "PBEsol": {"100 T nm": 0.57, "1000 T nm": 20.0}, "LAK": {"100 T nm": 0.58, "1000 T nm": 20.0}, "HSE06": {"100 T nm": 0.59, "1000 T nm": 19.0}, "r²SCAN with spin–orbit coupling": {"100 T nm": 0.49, "1000 T nm": 20.0}}, "longitudinal_mean": {"r²SCAN": {"100 T nm": 0.23, "1000 T nm": 8.2}, "PBEsol": {"100 T nm": 0.23, "1000 T nm": 7.9}, "LAK": {"100 T nm": 0.24, "1000 T nm": 8.3}, "HSE06": {"100 T nm": 0.27, "1000 T nm": 8.7}, "r²SCAN with spin–orbit coupling": {"100 T nm": 0.2, "1000 T nm": 7.9}}, "in_r²SCAN_at_100_T_nm": {"field along x": {"current along x": 0.2, "current along y": 0.31, "current along z": 1.2}, "field along y": {"current along x": 0.31, "current along y": 0.2, "current along z": 1.2}, "field along z": {"current along x": 0.17, "current along y": 0.17, "current along z": 0.3}}}, "Fermi_surface": {"r²SCAN": {"rho_lambda_1e-16_ohm_m2": {"along a": 10.2, "along c": 15.7, "mean": 11.6}, "mean_speed_1e5_m_s": 5.23, "ballistic_conductance_1e15_S_m2": {"(0001)": 0.492, "(10-10)": 0.693, "(11-20)": 0.681, "(10-11)": 0.684}}, "PBEsol": {"rho_lambda_1e-16_ohm_m2": {"along a": 10.4, "along c": 14.7, "mean": 11.5}, "mean_speed_1e5_m_s": 5.14, "ballistic_conductance_1e15_S_m2": {"(0001)": 0.513, "(10-10)": 0.688, "(11-20)": 0.677, "(10-11)": 0.681}}, "LAK": {"rho_lambda_1e-16_ohm_m2": {"along a": 10.1, "along c": 17.0, "mean": 11.7}, "mean_speed_1e5_m_s": 5.24, "ballistic_conductance_1e15_S_m2": {"(0001)": 0.469, "(10-10)": 0.696, "(11-20)": 0.683, "(10-11)": 0.686}}, "HSE06": {"rho_lambda_1e-16_ohm_m2": {"along a": 10.2, "along c": 15.8, "mean": 11.5}, "mean_speed_1e5_m_s": 6.67, "ballistic_conductance_1e15_S_m2": {"(0001)": 0.5, "(10-10)": 0.695, "(11-20)": 0.682, "(10-11)": 0.687}}, "r²SCAN with spin–orbit coupling": {"rho_lambda_1e-16_ohm_m2": {"along a": 10.2, "along c": 16.8, "mean": 11.7}, "mean_speed_1e5_m_s": 5.07, "ballistic_conductance_1e15_S_m2": {"(0001)": 0.475, "(10-10)": 0.691, "(11-20)": 0.679, "(10-11)": 0.681}}}, "at_0_K": {"Hall_coefficient_1e-10_m3_C": {"r²SCAN": {"equal_mean_free_paths": {"field along a": 1.58, "field along c": 2.28, "mean": 1.81}, "equal_relaxation_times": {"field along a": 1.47, "field along c": 2.9, "mean": 1.95}}}, "largest_change_of_a_component_with_finer_meshes_and_sheets_in_r²SCAN": {"equal_mean_free_paths": {"1e-10_m3_C": 0.003, "percent_of_the_largest_component": 0.1}, "equal_relaxation_times": {"1e-10_m3_C": 0.002, "percent_of_the_largest_component": 0.1}}}, "copper_calculated_likewise": {"Hall_coefficient_at_295_K_1e-10_m3_C": {"with_the_phonons'_scattering": {"r²SCAN": -0.399, "PBEsol": -0.389, "RPBE": -0.477}, "equal_mean_free_paths": {"r²SCAN": -0.357, "PBEsol": -0.358, "LAK": -0.35, "HSE06": -0.375}, "equal_relaxation_times": {"r²SCAN": -0.452, "PBEsol": -0.453, "LAK": -0.444, "HSE06": -0.472}}, "transverse_magnetoresistance_at_100_T_nm_percent": {"r²SCAN": 0.027, "PBEsol": 0.027, "LAK": 0.027, "HSE06": 0.028}}, "structure_in_r²SCAN": {"conventional_cell": {"lengths_A": [3.8492, 3.8492, 20.2932], "angles_deg": [90.0, 90.0, 120.0]}, "primitive_vectors_A": [[1.9246, 1.1112, 6.7644], [-1.9246, 1.1112, 6.7644], [0.0, -2.2224, 6.7644]], "fractional_sites": [["Ni", 0.132, 0.132, 0.132], ["Ni", 0.868, 0.868, 0.868], ["Te", 0.2557, 0.2557, 0.2557], ["Te", 0.7443, 0.7443, 0.7443]]}, "notes_on_the_results": {"doubts": ["In HSE06 the program warned of a possible lower state, with a gap or unpaired spins, though true metals can get that warning too. None was searched for."]}, "run_times": ["r²SCAN relaxation of the crystal, with a search for lower electronic states, in our DFT code (4 atoms): 87 s on 32 vCPUs (AMD EPYC).", "r²SCAN Fermi sheets at 295 K, with their orbits in a magnetic field, in our DFT code (4 atoms): 178 s on 16 vCPUs (Intel Xeon).", "r²SCAN Fermi sheets at 0 K, with their orbits in a magnetic field, in our DFT code, 2 runs (4 atoms): 27 to 62 s each on 16 vCPUs (AMD EPYC 9755, Intel Xeon).", "PBEsol Fermi sheets at 295 K, with their orbits in a magnetic field, in our DFT code (4 atoms): 74 s on 16 vCPUs (AMD EPYC).", "LAK Fermi sheets at 295 K, with their orbits in a magnetic field, in our DFT code (4 atoms): 119 s on 16 vCPUs (Intel Xeon).", "HSE06 Fermi sheets at 295 K, with their orbits in a magnetic field, in our DFT code (4 atoms): 156 s on 16 vCPUs (Intel Xeon).", "r²SCAN with spin–orbit coupling Fermi sheets at 295 K, with their orbits in a magnetic field, in our DFT code (4 atoms): 162 s on 16 vCPUs (Intel Xeon).", "r²SCAN phonons and their Hall coefficient, in our DFT code (4 atoms): 654 s on 32 vCPUs (AMD EPYC).", "PBEsol relaxation of the crystal, with a search for lower electronic states, in our DFT code (4 atoms): 99 s on 32 vCPUs (Intel Xeon).", "PBEsol phonons and their Hall coefficient, in our DFT code (4 atoms): 1,463 s on 32 vCPUs (AMD EPYC 9755).", "RPBE relaxation of the crystal, with a search for lower electronic states, in our DFT code (4 atoms): 93 s on 32 vCPUs (Intel Xeon).", "RPBE phonons and their Hall coefficient, in our DFT code (4 atoms): 791 s on 32 vCPUs (Intel Xeon)."]}